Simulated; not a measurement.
{"formula": "Ca2Ni3IrP4", "space_group": "P-4m2", "property": "Mössbauer parameters", "of": {"nucleus": "193Ir"}, "method": {"name": "r²SCAN", "program": "dft", "known_error": "These runs use the DFT code's usual PAW data, as the ground state did."}, "notes": ["The hyperfine field rests on the calculated magnetic order, leaves out its orbital and dipolar parts, which can be as large, and isn't given as a value. It has hardly been tested at this nucleus, and may be several times off.", "Spin–orbit coupling is left out, which can move the gradients at and beside Ir. In our tests it moved some heavy elements' by next to nothing, and Bi's in Bi₂Se₃ by over half.", "The gradients are those of the magnetic state, whose order, uneven filling of the orbitals or slight distortion can give a site a gradient or an asymmetry that the structure's symmetry forbids.", "The remaining notes are on the crystal's structure and ground state.", "r²SCAN can give a metal moments that are too large, or that the real one lacks, and can choose the wrong order."], "caution": "The crystal's structure or ground state is in some doubt; see the notes after the results.", "structure": {"cell": {"a": 3.959, "c": 9.374}, "sites": [["Ca", "2g", 0, 0.5, 0.2608], ["Ni", "1a", 0, 0, 0], ["Ni", "2g", 0, 0.5, 0.6162], ["Ir", "1b", 0.5, 0.5, 0], ["P", "1c", 0.5, 0.5, 0.5], ["P", "1d", 0, 0, 0.5], ["P", "2g", 0, 0.5, 0.8584]], "relaxed_in": "r²SCAN", "starting_structure": "a calculated one from the Alexandria database"}, "values": {"sites": {"Ir": {"isomer_shift_mm_per_s": -0.26, "quadrupole_splitting_mm_per_s": -2.02, "Vzz_1e21_V_per_m2": -13.1, "asymmetry": 0, "Vzz_axis": "along c", "contact_hyperfine_field_T": null}}}, "ground_state": {"method": "r²SCAN", "program": "dft", "energy_above_hull_meV_per_atom": 73, "magnetic_order": "antiferromagnetic", "kind_of_order_is_decided_in_this_method": false}, "notes_on_the_results": {"notes": ["The parameters are for atoms at rest. Velocities are for the γ ray of 73 keV. The splitting has the sign of eQVzz, for the ground level's tabulated quadrupole moment Q of +751 mb (Stone, IAEA, INDC(NDS)-0833, 2021).", "At Ir the calculation gives a contact hyperfine field of zero.", "By Löwdin's projections in the DFT code, Ir's d orbitals hold 8.09 electrons, and dxy + dx²−y² − (dxz + dyz)/2 − dz² is −0.09, with z along the axis of Vzz. These counts move charge from anions to cations, so they compare only between sites with like neighbours, and to about 0.03 electron. A positive imbalance makes Vzz more positive, but uneven p orbitals, which aren't counted, often outweigh it.", "The isomer shift is against Ir metal, from the density at the nucleus by a straight line that is fitted to the measured shifts of 7 sites. So few sites make the known error itself unsure, and five of them are complex ions, which we calculated in salts of our own choice.", "The remaining notes are on the crystal's structure and ground state.", "The magnetic order is undecided, since the lowest states are too close to rank with confidence."]}, "run_times": {"this_property": ["r²SCAN single point with electric field gradients (20 atoms, 800 k-points, spin-polarised): 2.2 min on 16 vCPUs (Intel Xeon).", "r²SCAN single point with electric field gradients on a coarser k-mesh as a check (20 atoms, 392 k-points, spin-polarised): 8.0 min on 4 vCPUs (Intel Xeon).", "r²SCAN single point (20 atoms, 400 k-points, spin-polarised): 1.9 min on 16 vCPUs (AMD EPYC).", "Together these used 99 vCPU-minutes."]}}